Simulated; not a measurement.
{"formula": "K2Ba(NO2)4", "space_group": "C2/m", "property": "effective masses", "method": {"name": "r²SCAN without spin–orbit coupling or phonons, as the bare bands' conductivity masses, averaged over each edge's carriers at 300 K", "program": "The DFT code and BoltzTraP2 26.3.1"}, "notes": ["A carrier's mass is the harmonic mean over directions.", "The distance to the next band is the least at one k-point, among the states within 0.1 eV of the edge.", "A density-of-states mass gives the effective density of states at 300 K, and can lie under the conductivity mass where a band isn't parabolic.", "Values are capped at 50 mₑ. A heavier mass is only rough, and the interpolation's noise can make it far too light.", "Coordinates of k are in the reciprocal axes of the conventional cell.", "The remaining notes are on the crystal's structure and ground state.", "The gap in r²SCAN is typically 20 to 30% too narrow, by our tests."], "caution": "Some of these results are doubtful; see the notes after them.", "structure": {"cell": {"a": 13.04, "b": 12.375, "c": 13.016, "beta": 119.98}, "sites": [["K", "8j", 0.1588, 0.2495, 0.3351], ["K", "8j", 0.1757, 0.2482, 0.8347], ["Ba", "2a", 0, 0, 0], ["Ba", "2b", 0, 0.5, 0], ["Ba", "2c", 0, 0, 0.5], ["Ba", "2d", 0, 0.5, 0.5], ["N", "4g", 0, 0.2686, 0], ["N", "4h", 0, 0.2686, 0.5], ["N", "4i", 0.0079, 0, 0.7665], ["N", "4i", 0.2301, 0, 0.4954], ["N", "4i", 0.2332, 0, 0.0023], ["N", "4i", 0.2431, 0, 0.7298], ["N", "4i", 0.26, 0, 0.2653], ["N", "4i", 0.4896, 0, 0.231], ["O", "8j", 0.0078, 0.0856, 0.7144], ["O", "8j", 0.013, 0.4144, 0.7184], ["O", "8j", 0.0384, 0.2147, 0.9446], ["O", "8j", 0.0939, 0.2147, 0.5539], ["O", "8j", 0.2039, 0.4144, 0.2196], ["O", "8j", 0.208, 0.0856, 0.2133], ["O", "8j", 0.2148, 0.4144, 0.9973], ["O", "8j", 0.2182, 0.4144, 0.5047]], "relaxed_in": "r²SCAN", "starting_structure": "a calculated one from the Materials Project"}, "values": {"electron_mass_mₑ": 30, "electron_masses_by_direction_mₑ": {"along b": 12, "at 10° from [101]": "over 50", "at 10° from [10−1]": "over 50"}, "electron_density_of_states_mass_mₑ": 17, "effective_density_of_conduction_states_at_300_K_per_cm3": 1.8e+21, "conduction_bottom_at": "zone-boundary point k = (0, 1, 0)", "distance_to_the_next_conduction_band_eV": 0.0, "hole_mass_mₑ": 3.6, "hole_masses_by_direction_mₑ": {"at 8° from a": 2.0, "at 8° from the normal to the ab plane": 3.1, "along b": "over 50"}, "hole_density_of_states_mass_mₑ": 7.6, "effective_density_of_valence_states_at_300_K_per_cm3": 5.2e+20, "valence_top_at": "Γ", "distance_to_the_next_valence_band_eV": 0.0}, "ground_state": {"method": "r²SCAN", "program": "dft", "energy_above_hull_meV_per_atom": 69, "magnetic_order": "none"}, "notes_on_the_results": {"notes": ["Electrons, whose edge lies at the zone-boundary point k = (0, 1, 0): 12.2 mₑ along b, 74 at 10° from [101] and 200 at 10° from [10−1], with a harmonic mean of 29.8. Their density-of-states mass, with all bands and valleys, is 17.4 mₑ. At the edge's own wavevector, the next band lies 0.02 eV higher. Among the states within 0.1 eV of the edge, that vertical distance falls to zero.", "The valence band comes within 0.02 eV of its top at the zone-boundary point k = (0, 1, 0) too.", "Holes, whose edge lies at Γ: 1.99 mₑ at 8° from a, 3.09 at 8° from the normal to the ab plane and 6600 along b, with a harmonic mean of 3.63. Their band comes within 0.02 eV of that edge at the zone-boundary point k = (0, 1, 0), where the gap counts as direct. Their density-of-states mass, with all bands and valleys, is 7.58 mₑ. At the edge's own wavevector, the next band lies 0.02 eV lower. Among the states within 0.1 eV of the edge, that vertical distance falls to zero."], "on_the_method": {"known_error": "We have no test on bands as narrow as its electrons' and holes', whose masses depend strongly on the functional, and whose real carriers often hop as small polarons."}}, "run_times": {"this_property": ["r²SCAN single point with band energies, 5 runs (60 atoms, 12 k-points): from 32 s (bands at 23 k-points) to 2.1 min (bands at 320 k-points) on 16 vCPUs, summing to 7.4 min.", "BoltzTraP2, band interpolation and Boltzmann transport (60 atoms, 23 bands, 417 irreducible k-points): 7 s on 4 vCPUs (AMD EPYC).", "Together these used 2.0 vCPU-hours."]}}